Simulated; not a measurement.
{"formula": "ScNiAs", "space_group": "Pnma", "property": "plasma frequency and Fermi velocity", "method": {"name": "r²SCAN", "program": "The DFT code and BoltzTraP2 26.3.1", "known_error": "In our tests on 28 metals, its plasma frequencies missed the measured ones by 13% in the median and were mostly too high, most of all in the magnets Fe and FeSn, at 1.7 and 2.6 times the measured."}, "notes": ["BoltzTraP2 interpolated the bands from 9618 irreducible k-points. The sums over the Fermi surface are at 300 K, without spin–orbit coupling. The plasma frequency is Drude's, unscreened. All electrons are taken to have one mean free path λ, which isn't calculated. Correlations that make electrons heavier are left out."], "caution": "Some of these results are doubtful; see the notes after them.", "structure": {"cell": {"a": 6.523, "b": 3.862, "c": 7.217}, "sites": [["Sc", "4c", 0.0203, 0.25, 0.1908], ["Ni", "4c", 0.1371, 0.25, 0.5614], ["As", "4c", 0.2613, 0.25, 0.8832]], "relaxed_in": "r²SCAN", "starting_structure": "a calculated one from the Open Quantum Materials Database"}, "values": {"plasma_frequency_eV": 0.73, "rms_fermi_velocity_1e5_m_per_s": 2.9, "resistivity_times_mean_free_path_1e-16_ohm_m2": 295, "lowest_plasma_frequency_eV": 0.49, "highest_plasma_frequency_eV": 0.97, "resistivity_times_mean_free_path_along_best_axis_1e-16_ohm_m2": 180, "resistivity_times_mean_free_path_along_worst_axis_1e-16_ohm_m2": 564}, "ground_state": {"method": "r²SCAN", "program": "dft", "energy_above_hull_meV_per_atom": 0, "magnetic_order": "none"}, "notes_on_the_results": {"notes": ["The plasma frequency is 0.97 eV along b, 0.65 along c and 0.49 along a, with a root mean square of 0.73. On their own k-mesh, these sums have 0.037 states per eV and atom at the Fermi level.", "The resistivity times λ is 180 × 10⁻¹⁶ Ω m² along b, 353 along c and 564 along a, with a harmonic mean of 295.", "In this method it has few carriers, whose number rests on a slight overlap of the bands, so these figures are only rough.", "The remaining notes are on the crystal's structure and ground state.", "The ground state's bands, in r²SCAN, touch or overlap only slightly, and that functional can close a real gap."]}, "run_times": {"this_property": ["r²SCAN single point with band energies, 21 runs (12 atoms, 128 k-points): from 9 s (bands at 84 k-points) to 44 s (bands at 1,170 k-points) on 16 vCPUs (AMD EPYC), summing to 9.8 min.", "BoltzTraP2, band interpolation and Boltzmann transport, 4 runs (12 atoms, 6 bands): from 4 s (84 irreducible k-points) to 9 s (1,316 irreducible k-points) on 4 vCPUs (AMD EPYC), summing to 22 s.", "BoltzTraP2, band interpolation and Boltzmann transport, 2 runs (12 atoms, 6 bands): 35 s (3,510 irreducible k-points) and 5.0 min (9,618 irreducible k-points) on 32 vCPUs.", "Together these used 5.6 vCPU-hours."]}}